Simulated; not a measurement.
{"formula": "Ba2MgThSe5", "space_group": "Cmc2_1", "property": "electric field gradients and quadrupole couplings", "method": {"name": "r²SCAN+rVV10", "program": "dft", "known_error": "In our tests on 74 crystals, 83 quadrupole couplings of various elements lay typically 10% from the measured ones, and within 25% four times in five, though small ones can be far off."}, "notes": ["The gradients are for atoms at rest. Vzz is the tensor's principal value of largest size. A coupling is the size of eQVzz/h, for the isotope's tabulated quadrupole moment Q (Stone, IAEA, INDC(NDS)-0833, 2021). A site's number counts its element's sites in the structure's order.", "Spin–orbit coupling is left out, which can move the gradients at and beside Th. In our tests it moved some heavy elements' by next to nothing, and Bi's in Bi₂Se₃ by over half.", "We haven't compared a gradient at Th with measurement, so the known error doesn't cover it.", "The remaining notes are on the crystal's structure and ground state.", "The gap in r²SCAN+rVV10 is typically 20 to 30% too narrow, by our tests."], "caution": "Some of these results are doubtful; see the notes after them.", "values": {"sites": {"Ba1": {"Vzz_1e21_V_per_m2": -7.01, "asymmetry": 0.87, "isotope": "137Ba", "quadrupole_coupling_size_MHz": 40.0, "highest_NQR_line_MHz": 22.4}, "Ba2": {"Vzz_1e21_V_per_m2": 5.9, "asymmetry": 0.44, "isotope": "137Ba", "quadrupole_coupling_size_MHz": 33.7, "highest_NQR_line_MHz": 17.4}, "Mg": {"Vzz_1e21_V_per_m2": 1.86, "asymmetry": 0.36, "Vzz_axis": "towards a neighbouring Se", "isotope": "25Mg", "quadrupole_coupling_size_MHz": 8.94, "highest_NQR_line_MHz": 2.62}, "Th": {"Vzz_1e21_V_per_m2": 12.1, "asymmetry": 0.49, "isotope": "229Th", "quadrupole_coupling_size_MHz": 910, "highest_NQR_line_MHz": 262}, "Se1": {"Vzz_1e21_V_per_m2": -4.0, "asymmetry": 0.62}, "Se2": {"Vzz_1e21_V_per_m2": -3.26, "asymmetry": 0.87}, "Se3": {"Vzz_1e21_V_per_m2": -1.4, "asymmetry": 0.09}, "Se4": {"Vzz_1e21_V_per_m2": -2.49, "asymmetry": 0.58}, "Se5": {"Vzz_1e21_V_per_m2": 5.58, "asymmetry": 0.05}}}, "structure": {"cell": {"a": 4.381, "b": 18.403, "c": 13.399}, "sites": [["Ba", "4a", 0, 0.1077, 0], ["Ba", "4a", 0, 0.1266, 0.3884], ["Mg", "4a", 0, 0.4862, 0.2267], ["Th", "4a", 0, 0.2093, 0.6837], ["Se", "4a", 0, 0.0538, 0.6422], ["Se", "4a", 0, 0.2858, 0.0394], ["Se", "4a", 0, 0.3059, 0.3259], ["Se", "4a", 0, 0.3664, 0.69], ["Se", "4a", 0, 0.4978, 0.9129]], "relaxed_in": "r²SCAN+rVV10", "starting_structure": "a calculated one from the Alexandria database"}, "ground_state": {"method": "r²SCAN+rVV10", "program": "dft", "energy_above_hull_meV_per_atom": 20, "magnetic_order": "none"}, "notes_on_the_results": {"notes": ["Where the asymmetry is near 1, Vzz's sign and axis say little.", "The remaining notes are on the crystal's structure and ground state.", "The crystal's relaxation moved far from the starting structure."]}, "run_times": {"this_property": ["r²SCAN+rVV10 single point with electric field gradients (18 atoms, 80 k-points): 26 s on 16 vCPUs (Intel Xeon)."]}}